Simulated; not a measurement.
{"property": "adsorption energy", "adsorbate": "Ti(OiPr)4", "adsorbate_name": "tetraisopropoxotitanium", "adsorbate_formula": "C12H28O4Ti", "surface": "bare C54-TiSi₂(001)", "series": ["Adsorption of compounds of Ti on bare C54-TiSi₂(001), changing the ligands"], "definition": "The energy of the slab with one adsorbate, less those of the relaxed clean slab and the free adsorbate, so that a negative one means binding. It has no zero-point, thermal or spin–orbit term.", "method": "Plane-wave PAW DFT, with a dipole correction and Gaussian smearing of 0.2 eV, extrapolated to none. r²SCAN+rVV10 relaxed the slabs at a cutoff of 570 eV with a shifted 2×2 mesh, and their energies are single points with a Γ-centred 3×3 mesh. rev-vdW-DF2, vdW-DF2 and optB88-vdW each relaxed the lowest structure and its references again, with no search of its own (so a looser form may be lower in it) and with the slab scaled to its own lattice, at 510 eV (570 for vdW-DF2 and optB88-vdW). The free adsorbate is in a box, at Γ with 0.01 eV of smearing, relaxed from a conformer that the learned potential OrbMol chose. The DFT code's cutoffs are the middle of a smooth edge, and its single points have its search for lower electronic states. The slab's runs have no spin, and that with the adsorbate was tested for a magnetic state.", "slab": "The slab was cut from the bulk crystal, with 4 atomic layers. The lowest 2 are held at the bulk's places. Its cell has 32 Ti and 64 Si, and one adsorbate on one side, which is 0.64 per nm².", "search": "The learned potential PET-MAD with D3 and another learned potential proposed poses from 240 starts and 48 further moves. DFT took a few steps in 10 trials, and went on to relax 3. The search was for the whole molecule, and didn't look for its reactions, whose products may lie much lower. Starts were put in contact, so a barrier may lie between the gas and a structure here.", "known_errors": "This sort of face wasn't checked against measurements. On others r²SCAN+rVV10 mostly bound small adsorbates too strongly, with mean errors of 23% for atoms, radicals and CO on bare metals, 31% for other molecules there and 41% on bare conducting compounds. Against the RPA on its own structures, on Cu, Ru, Mo and TiN, r²SCAN+rVV10 bound molecules more strongly by 0.42 eV on average (44%, in 38 cases), and atoms and radicals by 0.45 eV (12%, in 17). rev-vdW-DF2 did so by 21% and 13%. In 70 random cases, two searches that were at least as thorough as this one differed by over 0.05 eV in five (by up to 1.2 eV, or about 50%), and in a sixth only one of them found a minimum with the molecule whole. So a lower structure is missed in a few per cent or more. In 25 cases, 1.3 to 2 times the area moved the energy by 0.02 eV on average (1%), and 0.19 at most. On ten metallic faces two more held layers moved CO's and O's energies by 0.06 eV on average (2%), and by 0.13 at most.", "notes": ["This four-layer slab takes a slight (2×1) distortion, which is calculated and not a measured one.", "The energies here count from a higher, metastable form."], "adsorption_energy_eV": {"r²SCAN+rVV10": -3.88, "rev-vdW-DF2": -3.65, "vdW-DF2": null, "optB88-vdW": null}, "why_null": {"vdW-DF2": "The slab doesn't keep its form in that functional, where atoms of the clean one moved by up to 1.0 Å.", "optB88-vdW": "The slab doesn't keep its form in that functional, where atoms of the clean one moved by up to 1.1 Å."}, "agreement": "The 2 functionals agree on the sign. They span 0.23 eV, or 6% of r²SCAN+rVV10's value.", "log10_of_the_desorption_rate_per_s": {"about": "Only an estimate, which takes the binding energy for the barrier. Its prefactor of 1e16 per second is assumed, and could be off by two or three powers of ten. Each 0.1 eV of error in the energy is about another, and r²SCAN+rVV10 mostly binds too strongly, so the true rate is probably higher, and may lie outside the range. A reaction may come first.", "150 °C": {"r²SCAN+rVV10": -30, "range_over_the_functionals": [-30, -27]}, "300 °C": {"r²SCAN+rVV10": -18, "range_over_the_functionals": [-18, -16]}}, "in_r²SCAN+rVV10": {"geometry": {"about": "A bond here is a distance within 0.4 Å of the sum of two covalent radii, or 0.3 Å with H.", "binding": "2 of its O are each bonded to 1 Ti of the surface; its Ti is bonded to 2 Si of the surface; 2 of its H are each bonded to 1 Ti of the surface; 2 of its C are each bonded to 1 Ti of the surface.", "bonds_to_the_surface": {"adsorbate O (which had bonds to 1 C and 1 Ti) to surface Ti": {"ang": [1.95, 1.95], "bond_index_ICOBI": [0.61, 0.61]}, "adsorbate Ti (which had bonds to 4 O) to surface Si": {"ang": [2.67, 2.67], "bond_index_ICOBI": [0.4, 0.4]}, "adsorbate H (which had bonds to 1 C) to surface Ti": {"ang": [2.15, 2.15], "bond_index_ICOBI": [0.05, 0.05]}, "adsorbate C (which had bonds to 1 C and 3 H) to surface Ti": {"ang": [2.73, 2.73], "bond_index_ICOBI": [0.09, 0.09]}}, "height_of_its_lowest_O_over_the_outermost_Si_and_Ti_ang": 2.12, "its_most_changed_bonds_free_and_adsorbed_ang": {"Ti–O": [[1.801, 2.112], [1.814, 2.112], [1.796, 1.85], [1.806, 1.85]], "C–O": [[1.412, 1.446], [1.413, 1.446], [1.413, 1.403], [1.41, 1.403]], "C–C": [[1.518, 1.535], [1.52, 1.535], [1.52, 1.513], [1.519, 1.513]]}, "largest_move_in_the_slab_but_for_H_ang": {"Si": 0.23}, "shortest_distance_to_its_periodic_images_ang": 3.83}, "parts_of_the_energy_eV": {"straining_the_slab": 0.49, "straining_the_adsorbate": 3.31, "between_its_periodic_images_without_the_slab": -0.02, "joining_the_two_in_those_shapes": -7.66}, "rVV10's_term_within_the_whole_eV": -1.2, "bader_charges_e": {"net_on_the_adsorbate's_atoms": -0.6, "at_its_closest_bonds_before_and_after": {"adsorbate O (which had bonds to 1 C and 1 Ti)": [-1.16, -1.21], "adsorbate Ti (which had bonds to 4 O)": [2.27, 2.02], "surface Si": [-0.58, -0.71], "adsorbate H (which had bonds to 1 C)": [0.0, -0.04]}}, "dipole_of_the_free_adsorbate_debye": 1.78, "work_function_clean_and_covered_eV": [3.84, 3.37], "d_band_centre_of_the_clean_site_from_the_fermi_level_eV": {"Ti": 0.97}, "other_relaxed_structures": [{"binding": "2 of its O are each bonded to 1 Ti of the surface; its Ti is bonded to 2 Si of the surface; 2 of its H are each bonded to 1 Ti of the surface; 1 of its C is bonded to 1 Ti of the surface.", "closest_bonds": ["adsorbate O (which had bonds to 1 C and 1 Ti) to surface Ti, 1.93 Å", "adsorbate O (which had bonds to 1 C and 1 Ti) to surface Ti, 1.96 Å"], "energy_from_the_same_zero_eV": -3.87}], "structure": {"about": "In Å, from the slab's nearest atom, with z along the outward normal.", "cell_ang": [[12.547, 0.0, 0.0], [-1.763, 12.492, 0.0], [0.0, 0.0, 30.0]], "adsorbate": ["Ti -0.50 -2.28 2.09", "C 3.29 -3.00 2.54", "C 2.07 -3.61 3.23", "C 2.38 -3.89 4.70", "O 0.95 -2.77 3.13", "H 2.92 -2.35 1.73", "H 3.86 -2.34 3.20", "H 3.98 -3.78 2.19", "H 1.83 -4.56 2.72", "H 2.60 -2.95 5.21", "H 1.55 -4.37 5.20", "H 3.26 -4.53 4.78", "C -0.23 0.81 4.07", "C 0.70 0.65 2.89", "C 2.09 0.21 3.32", "O 0.14 -0.27 1.93", "H -1.21 1.17 3.74", "H -0.36 -0.14 4.58", "H 0.18 1.53 4.77", "H 0.79 1.62 2.37", "H 2.74 0.06 2.46", "H 2.53 0.99 3.95", "H 2.03 -0.72 3.89", "C -3.39 -0.66 4.69", "C -3.07 -0.94 3.23", "C -4.30 -1.55 2.54", "O -1.95 -1.78 3.13", "H -4.27 -0.02 4.77", "H -3.60 -1.60 5.21", "H -2.55 -0.18 5.19", "H -2.84 0.01 2.72", "H -4.86 -2.22 3.20", "H -3.93 -2.21 1.73", "H -4.98 -0.77 2.19", "C -3.09 -4.77 3.32", "C -1.71 -5.20 2.89", "C -0.77 -5.36 4.07", "O -1.15 -4.28 1.93", "H -3.54 -5.54 3.95", "H -3.74 -4.62 2.45", "H -3.04 -3.83 3.88", "H -1.79 -6.17 2.37", "H -1.19 -6.08 4.78", "H 0.20 -5.72 3.74", "H -0.65 -4.40 4.58"], "nearest_atoms_of_the_slab": ["Ti 0.00 0.00 0.00", "Ti -1.00 -4.55 0.00", "Ti -4.63 -1.49 -0.17", "Ti 3.62 -3.06 -0.17", "Si -3.75 -3.92 -0.30", "Si 2.75 -0.63 -0.30", "Si -1.88 -1.94 -0.17", "Si 0.87 -2.61 -0.17", "Si 1.72 2.37 -0.25", "Si -2.73 -6.92 -0.25", "Si -2.85 0.60 -0.25", "Si 1.85 -5.15 -0.25", "Si -5.45 1.24 -0.14", "Si 4.45 -5.79 -0.14", "Si -0.86 2.51 -0.21", "Si -0.15 -7.06 -0.21", "Si -7.26 -0.74 -0.23", "Si 6.26 -3.81 -0.23", "Ti -5.39 -6.23 -0.23", "Ti 4.39 1.68 -0.23"]}}, "as_the_other_functionals_relaxed_it": {"rev-vdW-DF2": {"lattice_longer_by_percent": 0.6, "bond_from_its_O_to_Ti_ang": 1.96}}, "orbital_levels_from_the_vacuum_eV": {"about": "An empty level within 1.2 eV of the vacuum is left out.", "r²SCAN+rVV10": {"free_adsorbate": {"highest_filled": -6.15, "lowest_empty": -1.46}}}, "runs_below": "They are those on the slab with its adsorbate, and any that ran out of memory. The references' had like inputs, and are left out with their warnings. The first steps were stopped after six on purpose, which the DFT code can call a failure.", "run_times": ["relaxations with a learned potential, and not DFT (141 atoms): 67 s on one shared H100.", "search for poses with the learned potential PET-MAD-S 1.6.0 and D3 (141 atoms): 2,879 s on 16 vCPUs (AMD EPYC).", "r²SCAN+rVV10 first steps from several poses in the DFT code, 3 runs (141 atoms): 845 to 1,801 s each on 8 vCPUs (AMD EPYC).", "r²SCAN+rVV10 relaxation, 3 runs (141 atoms): 564 to 1,217 s each on 8 vCPUs (AMD EPYC).", "r²SCAN+rVV10 single point, 2 runs (141 atoms): 1,401 to 1,524 s each on 32 vCPUs (AMD EPYC).", "r²SCAN+rVV10 single point (141 atoms): 325 s on 16 vCPUs (AMD EPYC).", "rev-vdW-DF2 relaxation (141 atoms): 248 s on 8 vCPUs (AMD EPYC).", "rev-vdW-DF2 single point (141 atoms): 103 s on 16 vCPUs (AMD EPYC).", "vdW-DF2 relaxation (141 atoms): 1,145 s on 8 vCPUs (AMD EPYC).", "vdW-DF2 single point (141 atoms): 132 s on 16 vCPUs (AMD EPYC).", "optB88-vdW relaxation (141 atoms): 1,580 s on 8 vCPUs (AMD EPYC).", "optB88-vdW single point (141 atoms): 134 s on 16 vCPUs (AMD EPYC)."]}